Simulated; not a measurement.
{"formula": "FeV2S4", "space_group": "C2/m", "property": "phonon-limited electrical resistivity", "method": {"name": "An attempt at harmonic phonons and their coupling to each spin's electrons by linear response in PBEsol, without spin–orbit coupling", "program": "dft", "known_error": "It leaves out magnons and disorder of the spins, and in our tests it gave 0.24 to 0.79 times the measured resistivities of seven magnets that are ordered at 300 K, and Fe's current a polarisation of 21%, against 77% measured in a film (arXiv:2412.20531)."}, "notes": ["It's in PBEsol since we don't run r²SCAN's linear response on magnets.", "The remaining notes are on the crystal's structure and ground state.", "r²SCAN can give a metal moments that are too large, or that the real one lacks, and can choose the wrong order."], "caution": "Some of these results are doubtful; see the notes after them.", "structure": {"cell": {"a": 12.675, "b": 3.466, "c": 5.897, "beta": 115.96}, "sites": [["Fe", "2a", 0, 0, 0], ["V", "4i", 0.2594, 0, 0.2923], ["S", "4i", 0.119, 0, 0.454], ["S", "4i", 0.3621, 0, 0.0195]], "relaxed_in": "r²SCAN", "starting_structure": "a calculated one from the Materials Project"}, "values": {"resistivity_300K_microohm_cm": null}, "measured": ["The measured Néel temperature of its Fe atoms is 131 K (quoted by Yadav and Rastogi, arXiv:0808.1334, 2008)."], "ground_state": {"method": "r²SCAN", "program": "dft", "energy_above_hull_meV_per_atom": 26, "magnetic_order": "ferrimagnetic"}, "notes_on_the_results": {"notes": ["No value is given. PBEsol loses or turns 86% of its moments, so the response would be of another state than the ground state's. Either state may be the real one.", "In PBEsol it has an imaginary harmonic phonon, of 5.6i meV at q = (0.25, 0.25, 0.25) in the reciprocal axes of the cell that is given. In this magnetic order the crystal may distort, or be held by its atoms' own motion, or the functional may be wrong. In that phonon, Fe has 52% of the atoms' mean square displacement and S 39%. That displacement is 60% along b and 40% in the plane of a and c. Of the mean square motion between Fe and its nearest neighbours (S), 14% is along the bonds and the rest across them. The run stops at the first phonon past about 2.5i meV, so any that it hadn't reached may be more strongly imaginary.", "The run wasn't on the structure given, but on the one to which it relaxes again in PBEsol.", "The remaining notes are on the crystal's structure and ground state.", "The ground state's bands, in r²SCAN, touch or overlap only slightly, and that functional can close a real gap."]}, "run_times": {"this_property": ["PBEsol single point (7 atoms, 80 k-points, spin-polarised): 5 s on 4 vCPUs (AMD EPYC).", "PBEsol single point (7 atoms, 1,024 k-points, spin-polarised): 12 s on 16 vCPUs (AMD EPYC).", "PBEsol relaxation, 2 runs (7 atoms, spin-polarised): 14 s (432 k-points, 4 steps) and 20 s (384 k-points, 9 steps) on 16 vCPUs (AMD EPYC).", "PBEsol DFPT electron–phonon coupling with its ground state and Boltzmann resistivity, stopped early after an imaginary phonon (7 atoms, 432 k-points, 16-point q-mesh, spin-polarised): 14 min on 60 vCPUs (Intel Xeon).", "Together these used 14 vCPU-hours."]}}